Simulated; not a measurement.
{"material": "amorphous Al₂Ti₂O₇ on Si", "family": "amorphous insulators on silicon, germanium and other cubic channels", "design": {"channel": "Si", "host": "Ti", "guest": "Al", "share": 0.5, "nitrogen": 0}, "what": "one periodic stack of amorphous Al₂Ti₂O₇ and Si(001), with two interfaces", "formula": "Al22Ti22O93Si88", "method": "A stack is periodic, with two abrupt interfaces on Si(001), and has no native oxide, interlayer, hydrogen or fixed charge. The insulator has just enough extra anions to take the electrons of the faces' cut bonds. The insulator was melted and quenched between the faces by the learned potential PET-MAD, with every mass set to 25 u, under restraints that keep the channel whole, its back bonds free of anions, the anions apart and the film unpolarised. Then r²SCAN relaxed it for up to about eight steps at one k-point, with the channel's inner planes held, and lined up the two sides by the potentials at their atoms. The insulator's edges are medians over 6 cells of the glass alone, which PET-MAD quenched and r²SCAN relaxed. They are from PBE0 with 1/ε∞ of exact exchange, in one snapshot of PET-MAD's zero-point and 300 K vibrations. The channel's edges are HSE06's at r²SCAN's lattice, with the valence edge raised as spin–orbit coupling raises r²SCAN's. The code is our DFT code, but for the channel's lattice and spin–orbit shift and the glass's ε∞, which are VASP's.", "check_against_measurements": {"summary": "This method failed its check, against internal photoemission from one group on 12 channels and photoemission from seven groups on silicon. Between channels, a change in the insulator's conduction edge over the channel's valence edge was 0.68 eV off (root mean square), where 0.5 was allowed and predicting no change gives 0.70. A change of insulator was 0.69 eV off for electrons, against 0.64, and 0.87 for holes, against 0.92. Without silica, both were about twice as far off as predicting no change. Against internal photoemission, the conduction edges of insulators other than silica lay 0.5 eV too low on silicon, on average, and 0.5 eV too high on germanium. Barriers for holes were 0.7 eV too high on average, and Al₂O₃'s and HfO₂'s on silicon 0.9 to 2.3 eV too high. Nine of the alloy channels weren't compared, SiGe among them. The channel's gap, which the barrier for electrons subtracts, is unchecked, as are the density, the permittivity and the bonds.", "properties": {}}, "caveats": ["The potential feels no long-range field, and it sets where the ions near the interface end up, and so the interface's dipole. Melting eight pairs again in r²SCAN moved their mean barriers by up to 0.7 eV, and the standard errors leave that out.", "A stack has a gap if r²SCAN gives it over 0.3 eV at its one k-point. The others are averaged in, and the mean is unsound if they are the majority.", "By our own rule, a cell is partly crystallised if its cations' strongest Bragg peak is over half a perfect crystal's. Glassy ones have 0.15 to 0.4 of it, and some lie between.", "The hybrid's gaps of these glasses can miss those of real films by about 2 eV either way. Silica's is 9.9 eV against a measured 8.9 (Afanas'ev and Stesmans, 2000)."], "against_photoemission": "This very pair wasn't compared. In the check's Al₂O₃ on Si, the insulator's conduction edge over the channel's valence edge is 1.37 eV below the median of 4 series of measurements (whose values span 0.6 eV), and the barrier for holes is 1.87 eV above the median of 6 series of measurements (whose values span 1.0 eV). In the check's Al₂Hf₂O₇ on Si, the insulator's conduction edge over the channel's valence edge is 0.76 eV below one group's measured value, and the barrier for holes is 1.77 eV above one group's measured value. In the check's AlLaO₃ on Si, the insulator's conduction edge over the channel's valence edge is within 0.1 eV of one group's measured value, and the barrier for holes is 0.36 eV above what follows from that group's gap of the insulator. In the check's TiO₂ on Si, the barrier for holes is 1.13 eV above one group's measured value. This design may miss by another amount.", "this_stack": {"electron_barrier_ev": null, "hole_barrier_ev": null, "r2scan_gap_at_one_k_point_ev": 0.085}, "mean_of_all_stacks": {"electron_barrier_ev": null, "hole_barrier_ev": null, "percent_with_a_gap": 10.0}, "partly_crystallised": false, "strongest_bragg_peak_of_the_cations": 0.242, "mean_atom_of_the_channel_faces": {"bonds_to_insulator_anions": 2.0, "bonds_to_insulator_cations": 0.0, "bonds_along_the_face": 0.0, "share_with_under_four_bonds": 0.0}, "largest_force_left_ev_angstrom": 0.044, "quench_ps": 13.8, "structure_from_learned_potential": {"lattice_angstrom": [[10.88, 0.0, 0.0], [0.0, 10.88, 0.0], [0.0, 0.0, 30.994]], "sites_fractional": [["Si", 0.0232, 0.0283, 0.4368], ["Si", 0.2246, 0.237, 0.434], ["Si", 0.0342, 0.5161, 0.4404], ["Si", 0.241, 0.7252, 0.4424], ["Si", 0.5369, 0.0136, 0.441], ["Si", 0.733, 0.2334, 0.4371], ["Si", 0.5232, 0.5193, 0.4369], ["Si", 0.7255, 0.7331, 0.4388], ["Si", 0.1242, 0.3785, 0.3905], ["Si", 0.3796, 0.1204, 0.3995], ["Si", 0.1308, 0.8731, 0.3989], ["Si", 0.3769, 0.6246, 0.3947], ["Si", 0.6265, 0.3748, 0.394], ["Si", 0.8779, 0.1289, 0.3934], ["Si", 0.6287, 0.8747, 0.3925], ["Si", 0.8812, 0.6262, 0.3999], ["Si", 0.9983, 0.2529, 0.3491], ["Si", 0.2538, 0.9982, 0.3533], ["Si", 0.0011, 0.7521, 0.3535], ["Si", 0.254, 0.5022, 0.3498], ["Si", 0.4978, 0.2483, 0.3522], ["Si", 0.7536, 0.0013, 0.3502], ["Si", 0.4987, 0.7518, 0.3506], ["Si", 0.7561, 0.5025, 0.3527], ["Si", 0.125, 0.125, 0.3071], ["Si", 0.375, 0.375, 0.3071], ["Si", 0.125, 0.625, 0.3071], ["Si", 0.375, 0.875, 0.3071], ["Si", 0.625, 0.125, 0.3071], ["Si", 0.875, 0.375, 0.3071], ["Si", 0.625, 0.625, 0.3071], ["Si", 0.875, 0.875, 0.3071], ["Si", 0.0, 0.0, 0.2633], ["Si", 0.25, 0.25, 0.2633], ["Si", 0.0, 0.5, 0.2633], ["Si", 0.25, 0.75, 0.2633], ["Si", 0.5, 0.0, 0.2633], ["Si", 0.75, 0.25, 0.2633], ["Si", 0.5, 0.5, 0.2633], ["Si", 0.75, 0.75, 0.2633], ["Si", 0.125, 0.375, 0.2194], ["Si", 0.375, 0.125, 0.2194], ["Si", 0.125, 0.875, 0.2194], ["Si", 0.375, 0.625, 0.2194], ["Si", 0.625, 0.375, 0.2194], ["Si", 0.875, 0.125, 0.2194], ["Si", 0.625, 0.875, 0.2194], ["Si", 0.875, 0.625, 0.2194], ["Si", 0.0, 0.25, 0.1755], ["Si", 0.25, 0.0, 0.1755], ["Si", 0.0, 0.75, 0.1755], ["Si", 0.25, 0.5, 0.1755], ["Si", 0.5, 0.25, 0.1755], ["Si", 0.75, 0.0, 0.1755], ["Si", 0.5, 0.75, 0.1755], ["Si", 0.75, 0.5, 0.1755], ["Si", 0.125, 0.125, 0.1316], ["Si", 0.375, 0.375, 0.1316], ["Si", 0.125, 0.625, 0.1316], ["Si", 0.375, 0.875, 0.1316], ["Si", 0.625, 0.125, 0.1316], ["Si", 0.875, 0.375, 0.1316], ["Si", 0.625, 0.625, 0.1316], ["Si", 0.875, 0.875, 0.1316], ["Si", 0.9959, 0.0016, 0.0858], ["Si", 0.2488, 0.2499, 0.0866], ["Si", 0.0003, 0.5012, 0.0874], ["Si", 0.2483, 0.7494, 0.0889], ["Si", 0.4989, 0.0023, 0.0882], ["Si", 0.745, 0.2512, 0.0852], ["Si", 0.5001, 0.4974, 0.0864], ["Si", 0.7503, 0.7524, 0.0865], ["Si", 0.1255, 0.3759, 0.0427], ["Si", 0.3686, 0.1186, 0.0432], ["Si", 0.1204, 0.8686, 0.0447], ["Si", 0.3722, 0.6241, 0.0452], ["Si", 0.6124, 0.3704, 0.0382], ["Si", 0.8708, 0.126, 0.04], ["Si", 0.6263, 0.8826, 0.0438], ["Si", 0.8751, 0.6267, 0.0427], ["Si", 0.9788, 0.2753, 0.9989], ["Si", 0.2657, 0.9661, 0.0014], ["Si", 0.0221, 0.7281, 0.9974], ["Si", 0.2314, 0.5207, 0.9991], ["Si", 0.4954, 0.2194, 0.993], ["Si", 0.7194, 0.027, 0.995], ["Si", 0.4805, 0.7712, 0.0051], ["Si", 0.7689, 0.4807, 0.0009], ["O", 0.9756, 0.32, 0.8626], ["O", 0.2835, 0.4773, 0.9532], ["O", 0.7516, 0.1759, 0.6399], ["O", 0.4483, 0.5685, 0.6888], ["O", 0.4381, 0.906, 0.6352], ["O", 0.8644, 0.1715, 0.556], ["O", 0.1563, 0.4708, 0.8174], ["Al", 0.6585, 0.3636, 0.6954], ["O", 0.5057, 0.5319, 0.9029], ["Ti", 0.4126, 0.4406, 0.7218], ["O", 0.8957, 0.5959, 0.6295], ["Ti", 0.5797, 0.4318, 0.799], ["Al", 0.4337, 0.1306, 0.5665], ["O", 0.5572, 0.8386, 0.5587], ["O", 0.0384, 0.4264, 0.699], ["O", 0.7848, 0.2901, 0.4818], ["Al", 0.3352, 0.2061, 0.9025], ["O", 0.0478, 0.6314, 0.5554], ["O", 0.7349, 0.5375, 0.9544], ["Ti", 0.2163, 0.6372, 0.5752], ["O", 0.1377, 0.6195, 0.4549], ["Al", 0.5328, 0.5518, 0.6395], ["Ti", 0.3523, 0.3989, 0.515], ["O", 0.2066, 0.7343, 0.7953], ["O", 0.6544, 0.9703, 0.8606], ["O", 0.6749, 0.4781, 0.6561], ["Ti", 0.4956, 0.9747, 0.8485], ["O", 0.7726, 0.7248, 0.7938], ["Al", 0.4928, 0.6566, 0.861], ["Ti", 0.1535, 0.8265, 0.7399], ["O", 0.2519, 0.5083, 0.5419], ["O", 0.0607, 0.0555, 0.5621], ["O", 0.8209, 0.767, 0.6946], ["O", 0.3179, 0.7745, 0.4846], ["O", 0.4315, 0.0135, 0.7907], ["O", 0.59, 0.1024, 0.5687], ["Al", 0.1444, 0.9954, 0.9055], ["Ti", 0.8072, 0.9944, 0.8919], ["Al", 0.1561, 0.587, 0.7754], ["Ti", 0.9811, 0.5185, 0.5862], ["Al", 0.9087, 0.414, 0.7334], ["O", 0.8253, 0.0245, 0.7092], ["O", 0.3292, 0.351, 0.8733], ["O", 0.4576, 0.4468, 0.6077], ["O", 0.244, 0.2193, 0.7961], ["Al", 0.5727, 0.8339, 0.615], ["O", 0.2088, 0.0239, 0.6315], ["Al", 0.7341, 0.9041, 0.6901], ["Ti", 0.4769, 0.9286, 0.7387], ["O", 0.5428, 0.7173, 0.9626], ["Al", 0.0205, 0.1995, 0.8989], ["O", 0.4729, 0.4704, 0.4827], ["O", 0.8029, 0.5117, 0.8392], ["O", 0.9881, 0.4352, 0.4816], ["O", 0.2571, 0.5041, 0.7404], ["O", 0.3166, 0.882, 0.7261], ["Ti", 0.1699, 0.5073, 0.6842], ["Ti", 0.775, 0.6201, 0.6648], ["Al", 0.6604, 0.8898, 0.5188], ["O", 0.5055, 0.3146, 0.6865], ["O", 0.4161, 0.2445, 0.9497], ["O", 0.6113, 0.1264, 0.9828], ["O", 0.7677, 0.9772, 0.9481], ["O", 0.1536, 0.843, 0.88], ["O", 0.5286, 0.9466, 0.4883], ["Ti", 0.7958, 0.6786, 0.85], ["O", 0.8272, 0.5514, 0.7187], ["Al", 0.0061, 0.7686, 0.8948], ["O", 0.2591, 0.1218, 0.7068], ["O", 0.6255, 0.6238, 0.4473], ["O", 0.3979, 0.2648, 0.5423], ["Ti", 0.1122, 0.0823, 0.6794], ["O", 0.4166, 0.3885, 0.7871], ["Al", 0.3504, 0.4899, 0.9038], ["O", 0.3207, 0.6179, 0.8687], ["O", 0.4044, 0.1712, 0.6225], ["Ti", 0.3781, 0.8268, 0.5376], ["Ti", 0.8287, 0.2403, 0.826], ["Al", 0.0011, 0.1951, 0.5875], ["O", 0.1364, 0.9979, 0.7768], ["O", 0.9791, 0.6295, 0.8667], ["O", 0.8089, 0.1615, 0.8784], ["O", 0.8049, 0.3045, 0.7083], ["O", 0.9897, 0.5842, 0.7777], ["O", 0.2079, 0.0004, 0.9556], ["Ti", 0.9713, 0.4726, 0.8332], ["Ti", 0.3738, 0.0376, 0.6594], ["O", 0.9744, 0.8409, 0.7615], ["Ti", 0.8939, 0.3539, 0.5212], ["O", 0.2042, 0.8199, 0.5623], ["O", 0.1249, 0.1337, 0.4508], ["O", 0.4891, 0.0552, 0.7033], ["O", 0.6358, 0.1247, 0.45], ["Al", 0.2632, 0.7574, 0.8486], ["O", 0.9563, 0.9863, 0.4806], ["O", 0.8697, 0.8339, 0.8728], ["O", 0.4227, 0.8141, 0.8513], ["O", 0.3758, 0.8692, 0.9895], ["O", 0.8713, 0.3766, 0.9908], ["O", 0.9896, 0.7799, 0.95], ["O", 0.2618, 0.325, 0.4737], ["O", 0.6924, 0.9334, 0.6347], ["O", 0.7857, 0.954, 0.5498], ["O", 0.1833, 0.1516, 0.89], ["Al", 0.9196, 0.0263, 0.5315], ["O", 0.6201, 0.6903, 0.6348], ["O", 0.675, 0.2951, 0.8161], ["O", 0.5449, 0.5851, 0.8146], ["O", 0.125, 0.6219, 0.9882], ["O", 0.7465, 0.799, 0.4844], ["O", 0.9148, 0.3599, 0.7867], ["O", 0.6034, 0.4432, 0.742], ["O", 0.8392, 0.4755, 0.5526], ["Al", 0.4094, 0.3279, 0.6398], ["O", 0.8746, 0.0956, 0.7968], ["Ti", 0.9569, 0.0196, 0.7553], ["Al", 0.1939, 0.9729, 0.5774], ["Al", 0.618, 0.6142, 0.9312], ["Ti", 0.8795, 0.6996, 0.7517], ["O", 0.1536, 0.5598, 0.6255], ["O", 0.0279, 0.2394, 0.9522], ["Al", 0.2789, 0.3637, 0.8183], ["Ti", 0.2727, 0.0861, 0.7676], ["O", 0.616, 0.8564, 0.7253], ["O", 0.1307, 0.6769, 0.7164], ["O", 0.9883, 0.0341, 0.8979], ["O", 0.383, 0.6933, 0.5718], ["O", 0.0758, 0.9336, 0.6978], ["O", 0.9921, 0.1624, 0.6422], ["O", 0.6517, 0.6967, 0.882], ["O", 0.4173, 0.082, 0.8795], ["Al", 0.8638, 0.1696, 0.6826], ["O", 0.3391, 0.005, 0.5529], ["Ti", 0.7272, 0.0762, 0.5952], ["O", 0.004, 0.1563, 0.7214], ["O", 0.2892, 0.3823, 0.6743], ["O", 0.0267, 0.3446, 0.5697]]}, "structure_after_r2scan": {"lattice_angstrom": [[10.88, 0.0, 0.0], [0.0, 10.88, 0.0], [0.0, 0.0, 30.994]], "sites_fractional": [["Si", 0.0212, 0.0269, 0.437], ["Si", 0.2237, 0.2342, 0.4351], ["Si", 0.0364, 0.5162, 0.4397], ["Si", 0.2384, 0.7268, 0.4419], ["Si", 0.5362, 0.0106, 0.4419], ["Si", 0.7296, 0.2296, 0.4363], ["Si", 0.5213, 0.521, 0.4371], ["Si", 0.7251, 0.7311, 0.4398], ["Si", 0.1266, 0.3769, 0.391], ["Si", 0.3793, 0.1188, 0.4007], ["Si", 0.1281, 0.8728, 0.3988], ["Si", 0.3762, 0.6261, 0.395], ["Si", 0.6237, 0.3743, 0.3947], ["Si", 0.8767, 0.1272, 0.3935], ["Si", 0.6286, 0.8727, 0.3933], ["Si", 0.8802, 0.6249, 0.4006], ["Si", 0.9982, 0.2524, 0.3495], ["Si", 0.253, 0.998, 0.3535], ["Si", 1.0, 0.7505, 0.3534], ["Si", 0.2541, 0.5023, 0.3499], ["Si", 0.4968, 0.2468, 0.3525], ["Si", 0.7521, 0.9999, 0.3504], ["Si", 0.4987, 0.7516, 0.3506], ["Si", 0.7548, 0.5012, 0.3529], ["Si", 0.125, 0.125, 0.3071], ["Si", 0.375, 0.375, 0.3071], ["Si", 0.125, 0.625, 0.3071], ["Si", 0.375, 0.875, 0.3071], ["Si", 0.625, 0.125, 0.3071], ["Si", 0.875, 0.375, 0.3071], ["Si", 0.625, 0.625, 0.3071], ["Si", 0.875, 0.875, 0.3071], ["Si", 0.0, 0.0, 0.2633], ["Si", 0.25, 0.25, 0.2633], ["Si", 0.0, 0.5, 0.2633], ["Si", 0.25, 0.75, 0.2633], ["Si", 0.5, 0.0, 0.2633], ["Si", 0.75, 0.25, 0.2633], ["Si", 0.5, 0.5, 0.2633], ["Si", 0.75, 0.75, 0.2633], ["Si", 0.125, 0.375, 0.2194], ["Si", 0.375, 0.125, 0.2194], ["Si", 0.125, 0.875, 0.2194], ["Si", 0.375, 0.625, 0.2194], ["Si", 0.625, 0.375, 0.2194], ["Si", 0.875, 0.125, 0.2194], ["Si", 0.625, 0.875, 0.2194], ["Si", 0.875, 0.625, 0.2194], ["Si", 0.0, 0.25, 0.1755], ["Si", 0.25, 0.0, 0.1755], ["Si", 0.0, 0.75, 0.1755], ["Si", 0.25, 0.5, 0.1755], ["Si", 0.5, 0.25, 0.1755], ["Si", 0.75, 0.0, 0.1755], ["Si", 0.5, 0.75, 0.1755], ["Si", 0.75, 0.5, 0.1755], ["Si", 0.125, 0.125, 0.1316], ["Si", 0.375, 0.375, 0.1316], ["Si", 0.125, 0.625, 0.1316], ["Si", 0.375, 0.875, 0.1316], ["Si", 0.625, 0.125, 0.1316], ["Si", 0.875, 0.375, 0.1316], ["Si", 0.625, 0.625, 0.1316], ["Si", 0.875, 0.875, 0.1316], ["Si", 0.9964, 0.0012, 0.0863], ["Si", 0.2493, 0.2499, 0.0873], ["Si", 0.0017, 0.5003, 0.0877], ["Si", 0.2477, 0.7507, 0.0891], ["Si", 0.5008, 0.0007, 0.0886], ["Si", 0.7442, 0.2518, 0.0856], ["Si", 0.5005, 0.4973, 0.0869], ["Si", 0.7512, 0.7519, 0.0871], ["Si", 0.1271, 0.3749, 0.0428], ["Si", 0.371, 0.1195, 0.0447], ["Si", 0.1214, 0.8715, 0.0442], ["Si", 0.3725, 0.6245, 0.0464], ["Si", 0.6129, 0.372, 0.0382], ["Si", 0.8708, 0.1258, 0.0411], ["Si", 0.627, 0.8797, 0.0438], ["Si", 0.8764, 0.6268, 0.0436], ["Si", 0.9786, 0.2741, 0.0004], ["Si", 0.2718, 0.9689, 0.0029], ["Si", 0.0237, 0.7271, 0.9992], ["Si", 0.2328, 0.5226, 0.001], ["Si", 0.4967, 0.2201, 0.9951], ["Si", 0.7183, 0.0286, 0.9975], ["Si", 0.4799, 0.7687, 0.0058], ["Si", 0.772, 0.481, 0.0021], ["O", 0.9838, 0.3321, 0.8646], ["O", 0.2903, 0.4814, 0.9553], ["O", 0.7622, 0.1772, 0.6408], ["O", 0.4641, 0.5744, 0.6954], ["O", 0.4461, 0.9077, 0.6382], ["O", 0.8682, 0.1726, 0.5559], ["O", 0.1632, 0.4785, 0.8199], ["Al", 0.6694, 0.3687, 0.7], ["O", 0.5145, 0.5293, 0.9021], ["Ti", 0.4248, 0.4458, 0.7269], ["O", 0.9066, 0.5876, 0.6322], ["Ti", 0.5925, 0.4394, 0.8043], ["Al", 0.4373, 0.1385, 0.5687], ["O", 0.5617, 0.8418, 0.5611], ["O", 0.0524, 0.4359, 0.7014], ["O", 0.7819, 0.291, 0.4811], ["Al", 0.3279, 0.2082, 0.906], ["O", 0.0551, 0.6339, 0.5593], ["O", 0.7409, 0.5395, 0.9555], ["Ti", 0.2251, 0.6385, 0.5775], ["O", 0.1387, 0.6185, 0.4563], ["Al", 0.5429, 0.5576, 0.6448], ["Ti", 0.3487, 0.3989, 0.5155], ["O", 0.2144, 0.7424, 0.7987], ["O", 0.659, 0.9889, 0.8628], ["O", 0.6839, 0.4834, 0.6608], ["Ti", 0.499, 0.9828, 0.8512], ["O", 0.7809, 0.7318, 0.7949], ["Al", 0.4982, 0.6614, 0.8632], ["Ti", 0.1638, 0.8349, 0.7428], ["O", 0.2513, 0.4975, 0.5485], ["O", 0.0627, 0.0566, 0.5645], ["O", 0.8316, 0.7721, 0.696], ["O", 0.3111, 0.783, 0.4843], ["O", 0.4406, 0.0209, 0.7928], ["O", 0.5928, 0.1056, 0.5719], ["Al", 0.15, 0.9997, 0.9084], ["Ti", 0.8135, 0.9955, 0.8949], ["Al", 0.1647, 0.5959, 0.7781], ["Ti", 0.9676, 0.5191, 0.5823], ["Al", 0.9224, 0.4187, 0.7348], ["O", 0.8344, 0.0298, 0.7107], ["O", 0.3295, 0.3533, 0.8763], ["O", 0.4669, 0.4531, 0.6138], ["O", 0.252, 0.2298, 0.7963], ["Al", 0.5801, 0.8373, 0.6168], ["O", 0.2166, 0.0279, 0.6335], ["Al", 0.7437, 0.9085, 0.6918], ["Ti", 0.4867, 0.9351, 0.7406], ["O", 0.537, 0.7122, 0.9625], ["Al", 0.0084, 0.1959, 0.9006], ["O", 0.4643, 0.4736, 0.4825], ["O", 0.8067, 0.5173, 0.8401], ["O", 0.9921, 0.433, 0.4817], ["O", 0.2703, 0.5126, 0.7449], ["O", 0.3268, 0.8871, 0.7284], ["Ti", 0.1868, 0.518, 0.688], ["Ti", 0.7869, 0.623, 0.6676], ["Al", 0.6625, 0.8883, 0.5199], ["O", 0.5175, 0.3185, 0.6912], ["O", 0.4155, 0.2455, 0.9518], ["O", 0.6113, 0.1265, 0.983], ["O", 0.7686, 0.9789, 0.9499], ["O", 0.1591, 0.8461, 0.8831], ["O", 0.5277, 0.9423, 0.4898], ["Ti", 0.7981, 0.6826, 0.8515], ["O", 0.8393, 0.5566, 0.721], ["Al", 0.0084, 0.7769, 0.8972], ["O", 0.2676, 0.1264, 0.7088], ["O", 0.6246, 0.6227, 0.45], ["O", 0.4102, 0.2749, 0.5448], ["Ti", 0.1212, 0.0882, 0.6814], ["O", 0.4281, 0.3966, 0.7925], ["Al", 0.3579, 0.4918, 0.9062], ["O", 0.3284, 0.6224, 0.8714], ["O", 0.4096, 0.1778, 0.6254], ["Ti", 0.3809, 0.8306, 0.5362], ["Ti", 0.8414, 0.25, 0.8278], ["Al", 0.0018, 0.1984, 0.5885], ["O", 0.1469, 0.0044, 0.779], ["O", 0.9806, 0.6361, 0.8689], ["O", 0.8403, 0.1685, 0.8816], ["O", 0.8171, 0.3096, 0.7098], ["O", 0.998, 0.5917, 0.7805], ["O", 0.224, 0.014, 0.9564], ["Ti", 0.98, 0.4815, 0.8359], ["Ti", 0.381, 0.0405, 0.6613], ["O", 0.9828, 0.848, 0.7641], ["Ti", 0.8918, 0.3535, 0.5184], ["O", 0.215, 0.8239, 0.5662], ["O", 0.1217, 0.1328, 0.4514], ["O", 0.4952, 0.0628, 0.7055], ["O", 0.6357, 0.121, 0.4525], ["Al", 0.2704, 0.763, 0.8521], ["O", 0.9565, 0.9864, 0.4817], ["O", 0.8703, 0.8375, 0.8742], ["O", 0.4299, 0.8203, 0.8537], ["O", 0.377, 0.8681, 0.99], ["O", 0.8728, 0.3762, 0.9912], ["O", 0.9876, 0.7799, 0.952], ["O", 0.2552, 0.3164, 0.4773], ["O", 0.7, 0.9363, 0.6366], ["O", 0.7877, 0.9556, 0.5515], ["O", 0.1765, 0.1549, 0.8902], ["Al", 0.9229, 0.0262, 0.5327], ["O", 0.6288, 0.6951, 0.6379], ["O", 0.6858, 0.2989, 0.8215], ["O", 0.5552, 0.5949, 0.8162], ["O", 0.1263, 0.622, 0.9884], ["O", 0.7484, 0.798, 0.4855], ["O", 0.9239, 0.3666, 0.7886], ["O", 0.6172, 0.4443, 0.7474], ["O", 0.8346, 0.4826, 0.5481], ["Al", 0.4203, 0.332, 0.6448], ["O", 0.8845, 0.1044, 0.7984], ["Ti", 0.9663, 0.0264, 0.7571], ["Al", 0.2, 0.9776, 0.5793], ["Al", 0.6219, 0.6131, 0.9329], ["Ti", 0.8904, 0.7064, 0.7539], ["O", 0.1933, 0.5856, 0.6332], ["O", 0.0266, 0.2347, 0.9538], ["Al", 0.2859, 0.3707, 0.8213], ["Ti", 0.2824, 0.0943, 0.7697], ["O", 0.6254, 0.8623, 0.7269], ["O", 0.1405, 0.6822, 0.7211], ["O", 0.9916, 0.0224, 0.9036], ["O", 0.3895, 0.6894, 0.5651], ["O", 0.0856, 0.939, 0.7], ["O", 0.0008, 0.1686, 0.6436], ["O", 0.6564, 0.7014, 0.8844], ["O", 0.4113, 0.0858, 0.8806], ["Al", 0.8734, 0.1742, 0.6839], ["O", 0.343, 0.0136, 0.5549], ["Ti", 0.7315, 0.0774, 0.5965], ["O", 0.0133, 0.163, 0.723], ["O", 0.303, 0.3873, 0.6803], ["O", 0.0199, 0.3511, 0.5719]]}, "definitions": "The barrier for holes is the channel's valence edge less the insulator's, and that for electrons is the insulator's conduction edge less the channel's. By our own rule, the glass's valence edge passes over one filled level for every 20 anions, which in oxides usually puts it 0.2 to 0.7 eV under the highest, and with nitrogen can put it further. Its conduction edge passes over up to as many empty levels that are spread over fewer than ten atoms.", "notes_on_the_results": {"why_null": "Most of this design's stacks have no gap, so charge can cross their interfaces and pin the line-up. The mean barriers are left null, as are those of each stack with no gap."}, "run_times": ["r²SCAN and HSE06 on the channel's crystal in our DFT code (8 atoms): 26 s on 16 vCPUs (Intel Xeon).", "melt, quench and vibrations of the glass with PET-MAD, 6 runs (110 atoms): 818 to 1,363 s each on 4 vCPUs (Intel Xeon).", "r²SCAN relaxation of the glass in our DFT code, 6 runs (110 atoms): 114 to 442 s each on 16 vCPUs (AMD EPYC, Intel Xeon).", "levels of the glass in our DFT code, once with HSE06 and twice with dielectric-dependent PBE0, 6 runs (110 atoms): 258 to 387 s each on 16 vCPUs (AMD EPYC, Intel Xeon).", "melt and quench of the insulator on the channel with PET-MAD, 10 runs (225 atoms): 564 to 2,998 s each on 16 vCPUs (AMD EPYC, Intel Xeon).", "r²SCAN relaxation of the stack in our DFT code, 10 runs (225 atoms): 128 to 226 s each on 16 vCPUs (AMD EPYC, Intel Xeon)."]}